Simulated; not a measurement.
{"material": "amorphous La₀.₆Al₀.₄O₁.₀₉N₀.₂₇ on GaN", "family": "amorphous insulators on GaN and silicon carbide", "design": {"channel": "GaN", "host": "La", "guest": "Al", "share": 0.4, "nitrogen": 0.2}, "what": "one cell of amorphous La₀.₆Al₀.₄O₁.₀₉N₀.₂₇", "formula": "Al18La26N12O48", "method": "Quenched from the melt with the learned potential PET-MAD, which also gave the vibrations, and relaxed with its cell in r²SCAN (our DFT code). The gap with vibrations is from one snapshot, so its difference from the gap at rest is noisy. A gap is at Γ. It passes over one filled level for every 20 anions, and up to as many empty ones that are spread over fewer than ten atoms. The optical permittivity is from r²SCAN in VASP.", "check_against_measurements": {"summary": "Barriers for holes were compared with 18 photoemission values from three groups, mostly of simple oxides on GaN. A change of insulator within one group's values was 0.63 eV off, against 1.03 eV for predicting no change, but among the metal oxides alone it was hardly better than predicting no change. Barriers for electrons failed the same check (1.6 eV off, no better than no change), and oxynitrides, the interface's own dipole and the other properties are unchecked.", "properties": {"barrier for holes": {"bar": "missed, with an error in a change of 0.63 eV, where 0.5 was allowed and predicting no change gives 1.03", "least_change_taken_as_resolved": "0.65 eV"}}, "failed": {"barrier for electrons": "an error in a change of 1.63 eV, against a bar of 0.50 and 1.60 for predicting no change"}}, "known_limit": "Against 12 measured cases on GaN and SiC, ten of this method's conduction edges were within about 0.8 eV, as often high as low. MgO's was about 3 eV too low, and that of an oxide of Al and Ti 1.5 eV too high. So a change in the barrier for electrons between insulators was no better than predicting none.", "caveats": ["By our own rule, a cell is partly crystallised if its cations' strongest Bragg peak is over half a perfect crystal's. Glassy ones have 0.15 to 0.4 of it, and some lie between.", "The hybrid's gaps of these glasses can miss those of real films by about 2 eV either way. Silica's is 9.9 eV against a measured 8.9 (Afanas'ev and Stesmans, 2000), and MgO's barriers on GaN are 2.3 eV for holes and 0.1 for electrons, against a measured 1.2 and 2.8 (Supardan and colleagues, 2019)."], "quench_ps": 13.8, "partly_crystallised": false, "density_g_cm3": 5.14, "optical_permittivity_zz": 4.11, "gap_ev": {"r2scan": 2.973, "hse06": 3.79, "dielectric_dependent_pbe0": 4.467, "dielectric_dependent_pbe0_with_vibrations": 4.418}, "cations": {"Al": {"anions_around": 4.056, "median_bond_angstrom": 1.803}, "La": {"anions_around": 6.346, "median_bond_angstrom": 2.49}}, "largest_force_left_ev_angstrom": 0.045, "structure_from_learned_potential": {"lattice_angstrom": [[11.756, 0.0, 0.0], [0.0, 11.756, 0.0], [0.0, 0.0, 11.756]], "sites_fractional": [["Al", 0.2312, 0.4758, 0.4952], ["O", 0.6677, 0.7395, 0.7396], ["O", 0.276, 0.3526, 0.5656], ["Al", 0.658, 0.3589, 0.9528], ["La", 0.3885, 0.9664, 0.0567], ["N", 0.9799, 0.9285, 0.0561], ["O", 0.8088, 0.5231, 0.6028], ["La", 0.3406, 0.6948, 0.6002], ["O", 0.449, 0.1802, 0.5917], ["O", 0.5928, 0.0422, 0.0979], ["O", 0.4592, 0.8771, 0.6341], ["La", 0.9784, 0.2899, 0.0082], ["O", 0.491, 0.7679, 0.1419], ["N", 0.6168, 0.3188, 0.1069], ["La", 0.9138, 0.7942, 0.321], ["Al", 0.1197, 0.9755, 0.0046], ["La", 0.3038, 0.1994, 0.4605], ["O", 0.3327, 0.5659, 0.4334], ["Al", 0.4945, 0.5427, 0.4221], ["La", 0.5529, 0.7071, 0.966], ["O", 0.1483, 0.7751, 0.7107], ["Al", 0.4297, 0.5212, 0.8709], ["La", 0.76, 0.911, 0.0807], ["O", 0.7138, 0.9108, 0.3059], ["N", 0.1972, 0.8396, 0.9886], ["O", 0.4423, 0.2559, 0.3338], ["O", 0.3887, 0.5862, 0.9997], ["La", 0.4521, 0.249, 0.7932], ["O", 0.5105, 0.0513, 0.7503], ["O", 0.8703, 0.1448, 0.6337], ["O", 0.2767, 0.8149, 0.4403], ["O", 0.4327, 0.0148, 0.452], ["Al", 0.3227, 0.9424, 0.3823], ["Al", 0.497, 0.0313, 0.5917], ["O", 0.4722, 0.5529, 0.2662], ["La", 0.4336, 0.3719, 0.1737], ["N", 0.6564, 0.4694, 0.3775], ["O", 0.0818, 0.983, 0.8493], ["La", 0.589, 0.304, 0.4932], ["Al", 0.0061, 0.3599, 0.4583], ["O", 0.13, 0.4209, 0.3969], ["Al", 0.0734, 0.7846, 0.0774], ["La", 0.5638, 0.0513, 0.2963], ["La", 0.1707, 0.3718, 0.7358], ["La", 0.6166, 0.541, 0.6949], ["O", 0.4364, 0.628, 0.7634], ["Al", 0.1817, 0.8512, 0.8316], ["N", 0.4076, 0.1866, 0.0343], ["O", 0.5291, 0.688, 0.4607], ["La", 0.7183, 0.0876, 0.7736], ["La", 0.1959, 0.5205, 0.9908], ["Al", 0.1837, 0.0765, 0.7692], ["La", 0.3288, 0.696, 0.2488], ["O", 0.178, 0.5571, 0.61], ["O", 0.9061, 0.1402, 0.8898], ["O", 0.3277, 0.4199, 0.8467], ["O", 0.9206, 0.2008, 0.1795], ["N", 0.7368, 0.7169, 0.0862], ["N", 0.8005, 0.9203, 0.8689], ["O", 0.2825, 0.9551, 0.7767], ["O", 0.781, 0.6747, 0.4132], ["O", 0.9021, 0.4473, 0.3934], ["N", 0.5779, 0.4747, 0.8817], ["O", 0.8527, 0.8311, 0.6287], ["N", 0.6242, 0.2131, 0.8944], ["O", 0.8052, 0.3896, 0.9292], ["O", 0.0388, 0.6458, 0.0387], ["La", 0.8467, 0.3526, 0.728], ["O", 0.6998, 0.1878, 0.3577], ["La", 0.6628, 0.8069, 0.5504], ["La", 0.6361, 0.6747, 0.2591], ["La", 0.8651, 0.5813, 0.9793], ["O", 0.1214, 0.0992, 0.6337], ["La", 0.0488, 0.5483, 0.2543], ["La", 0.99, 0.6429, 0.6386], ["O", 0.4689, 0.8706, 0.9036], ["O", 0.0944, 0.7612, 0.2238], ["O", 0.1861, 0.3283, 0.0545], ["O", 0.3767, 0.939, 0.2463], ["O", 0.0347, 0.4403, 0.8713], ["O", 0.6663, 0.3203, 0.6717], ["O", 0.1863, 0.0888, 0.0664], ["Al", 0.8056, 0.7976, 0.7711], ["Al", 0.2588, 0.2095, 0.9949], ["O", 0.8912, 0.6801, 0.8096], ["N", 0.0089, 0.3411, 0.6124], ["La", 0.1021, 0.9006, 0.5228], ["N", 0.9691, 0.9635, 0.3862], ["Al", 0.9314, 0.9938, 0.9045], ["O", 0.0015, 0.2061, 0.4339], ["Al", 0.7827, 0.5267, 0.4514], ["Al", 0.4343, 0.926, 0.7734], ["La", 0.055, 0.0889, 0.2587], ["Al", 0.5644, 0.1812, 0.0353], ["N", 0.2367, 0.1971, 0.8392], ["O", 0.9264, 0.4517, 0.1367], ["O", 0.4972, 0.4697, 0.5556], ["O", 0.6449, 0.0166, 0.5588], ["Al", 0.007, 0.1871, 0.5888], ["O", 0.2044, 0.0336, 0.3941], ["O", 0.0263, 0.7271, 0.4648], ["La", 0.775, 0.3375, 0.2374], ["La", 0.8144, 0.0633, 0.4563], ["O", 0.2256, 0.5426, 0.1841]]}, "structure_after_r2scan": {"lattice_angstrom": [[12.099, 0.201, 0.042], [0.201, 11.704, 0.601], [0.042, 0.601, 11.516]], "sites_fractional": [["Al", 0.2266, 0.4778, 0.5122], ["O", 0.7043, 0.7026, 0.8081], ["O", 0.2827, 0.3519, 0.5882], ["Al", 0.6511, 0.3511, 0.9283], ["La", 0.4025, 0.9525, 0.0716], ["N", 0.9855, 0.9345, 0.0629], ["O", 0.7914, 0.4735, 0.6135], ["La", 0.3146, 0.7005, 0.6306], ["O", 0.4516, 0.1986, 0.5579], ["O", 0.5932, 0.0378, 0.0976], ["O", 0.4677, 0.8847, 0.6263], ["La", 0.99, 0.3012, 0.9999], ["O", 0.4805, 0.762, 0.1354], ["N", 0.6028, 0.3167, 0.0845], ["La", 0.9098, 0.7813, 0.3594], ["Al", 0.1238, 0.9849, 0.0171], ["La", 0.2907, 0.2178, 0.4482], ["O", 0.315, 0.5833, 0.4529], ["Al", 0.4582, 0.5517, 0.4478], ["La", 0.5628, 0.7, 0.9611], ["O", 0.1973, 0.7246, 0.7999], ["Al", 0.4384, 0.5217, 0.8513], ["La", 0.7562, 0.9004, 0.0943], ["O", 0.7029, 0.8621, 0.3065], ["N", 0.2068, 0.8459, 0.0293], ["O", 0.4476, 0.2682, 0.3215], ["O", 0.4161, 0.5538, 0.9955], ["La", 0.4473, 0.2773, 0.7416], ["O", 0.49, 0.061, 0.7257], ["O", 0.9419, 0.0719, 0.6293], ["O", 0.2473, 0.8442, 0.4994], ["O", 0.4002, 0.0331, 0.4375], ["Al", 0.2943, 0.9485, 0.3925], ["Al", 0.4814, 0.0441, 0.5668], ["O", 0.4703, 0.544, 0.2955], ["La", 0.4232, 0.385, 0.1448], ["N", 0.711, 0.4581, 0.3524], ["O", 0.1006, 0.9825, 0.8544], ["La", 0.6036, 0.3118, 0.4634], ["Al", 0.0201, 0.3693, 0.471], ["O", 0.1491, 0.416, 0.406], ["Al", 0.0669, 0.7903, 0.0941], ["La", 0.548, 0.0964, 0.2895], ["La", 0.1661, 0.3583, 0.7564], ["La", 0.6258, 0.5742, 0.6751], ["O", 0.4581, 0.6566, 0.7683], ["Al", 0.2, 0.8464, 0.8694], ["N", 0.4036, 0.1808, 0.0637], ["O", 0.5171, 0.6784, 0.4838], ["La", 0.679, 0.0565, 0.7769], ["La", 0.1953, 0.5575, 0.954], ["Al", 0.2111, 0.0718, 0.771], ["La", 0.3234, 0.6937, 0.2366], ["O", 0.161, 0.5485, 0.6205], ["O", 0.9283, 0.1524, 0.8817], ["O", 0.3206, 0.4596, 0.8075], ["O", 0.9199, 0.2151, 0.1658], ["N", 0.7335, 0.7029, 0.0903], ["N", 0.8115, 0.924, 0.8803], ["O", 0.2933, 0.938, 0.7844], ["O", 0.7669, 0.664, 0.4579], ["O", 0.9417, 0.4946, 0.4223], ["N", 0.5671, 0.4459, 0.825], ["O", 0.7624, 0.8909, 0.6378], ["N", 0.6187, 0.2071, 0.8773], ["O", 0.7946, 0.3898, 0.9199], ["O", 0.0358, 0.6635, 0.034], ["La", 0.8363, 0.2994, 0.7352], ["O", 0.7036, 0.1932, 0.3316], ["La", 0.6353, 0.8294, 0.506], ["La", 0.6392, 0.6553, 0.2714], ["La", 0.8687, 0.6004, 0.9593], ["O", 0.165, 0.1128, 0.6283], ["La", 0.0558, 0.535, 0.2318], ["La", 0.9765, 0.5906, 0.6562], ["O", 0.4987, 0.8841, 0.901], ["O", 0.0722, 0.7356, 0.2429], ["O", 0.1916, 0.3421, 0.0066], ["O", 0.3381, 0.9001, 0.2611], ["O", 0.0296, 0.4802, 0.8545], ["O", 0.7207, 0.2087, 0.6183], ["O", 0.1679, 0.1079, 0.0683], ["Al", 0.804, 0.8136, 0.7729], ["Al", 0.2665, 0.2078, 0.9963], ["O", 0.9217, 0.721, 0.7803], ["N", 0.0096, 0.3264, 0.6293], ["La", 0.0683, 0.9178, 0.5565], ["N", 0.9481, 0.9625, 0.3972], ["Al", 0.9371, 0.0007, 0.9065], ["O", 0.0136, 0.2245, 0.4334], ["Al", 0.799, 0.5141, 0.4583], ["Al", 0.4394, 0.9242, 0.7665], ["La", 0.0387, 0.0866, 0.2618], ["Al", 0.5532, 0.1796, 0.024], ["N", 0.2688, 0.1852, 0.8393], ["O", 0.9341, 0.4553, 0.1145], ["O", 0.5079, 0.4514, 0.5604], ["O", 0.6097, 0.0322, 0.4916], ["Al", 0.0334, 0.1789, 0.5896], ["O", 0.1875, 0.0549, 0.3854], ["O", 0.0039, 0.7451, 0.5252], ["La", 0.7695, 0.3435, 0.1967], ["La", 0.8066, 0.0737, 0.4854], ["O", 0.2331, 0.5456, 0.159]]}, "run_times": ["r²SCAN and HSE06 on the channel's crystal in our DFT code (4 atoms): 11 s on 16 vCPUs (Intel Xeon).", "melt, quench and vibrations of the glass with PET-MAD, 6 runs (104 atoms): 927 to 2,038 s each on 4 vCPUs (AMD EPYC, Intel Xeon).", "r²SCAN relaxation of the glass in our DFT code, 6 runs (104 atoms): 175 to 790 s each on 16 vCPUs (AMD EPYC, Intel Xeon).", "levels of the glass in our DFT code, once with HSE06 and twice with dielectric-dependent PBE0, 6 runs (104 atoms): 253 to 510 s each on 16 vCPUs (AMD EPYC, Intel Xeon).", "melt and quench of the insulator on the channel with PET-MAD, 10 runs (285 atoms): 691 to 1,553 s each on 16 vCPUs (AMD EPYC, Intel Xeon).", "r²SCAN relaxation of the stack in our DFT code, 10 runs (375 atoms): 500 to 1,918 s each on 16 vCPUs (AMD EPYC, Intel Xeon)."]}